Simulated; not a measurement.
{"formula": "PaTiI6", "space_group": "P-31m", "property": "electric field gradients and quadrupole couplings", "method": {"name": "r²SCAN+U+rVV10 (U = 1.4 eV on Ti)", "program": "dft", "known_error": "In our tests on 74 crystals, none a known magnet or with a U, 83 quadrupole couplings lay typically 10% from the measured ones, but small ones can be far off, and in four salts with nearly degenerate d orbitals Fe's Mössbauer splittings were mostly 1.6 to 3 times too large."}, "notes": ["The gradients are for atoms at rest. Vzz is the tensor's principal value of largest size. A coupling is the size of eQVzz/h, for the isotope's tabulated quadrupole moment Q (Stone, IAEA, INDC(NDS)-0833, 2021).", "Spin–orbit coupling is left out, which can move the gradients at and beside Pa and I. In our tests it moved some heavy elements' by next to nothing, and Bi's in Bi₂Se₃ by over half.", "The remaining notes are on the crystal's structure and ground state.", "Few compounds of Pa have been made, so a missing competing phase is likelier than usual.", "A partly filled 5f shell has several states in r²SCAN, and a calculation can end in one that is up to 0.1 eV per atom above the lowest, with another gap and another ranking of the magnetic orders.", "r²SCAN puts the filled 5f levels of protactinium too high and the empty ones too low, so the real gap may be much wider than r²SCAN's, as it was by 1.5 to 2 eV in our tests of three dioxides.", "With spin–orbit coupling a gap in r²SCAN+U+rVV10 is usually too narrow, so it needn't be nearer the real one than the gap without.", "r²SCAN+U+rVV10 can choose the wrong magnetic order, or give one to a crystal that really has none."], "caution": "The crystal's structure or ground state is in some doubt; see the notes after the results.", "values": {"sites": {"Pa": {"Vzz_1e21_V_per_m2": null}, "Ti": {"Vzz_1e21_V_per_m2": 4.66, "asymmetry": 0.77, "isotope": "49Ti", "quadrupole_coupling_size_MHz": 27.9, "highest_NQR_line_MHz": 5.59}, "I": {"Vzz_1e21_V_per_m2": -18.9, "asymmetry": 0.69, "Vzz_axis": "at right angles to c", "isotope": "127I", "quadrupole_coupling_size_MHz": 315, "highest_NQR_line_MHz": 87.8}}}, "structure": {"cell": {"a": 7.318, "c": 7.136}, "sites": [["Pa", "1a", 0, 0, 0], ["Ti", "1b", 0, 0, 0.5], ["I", "6k", 0.3265, 0, 0.2619]], "relaxed_in": "r²SCAN+U+rVV10 (U = 1.4 eV on Ti)", "starting_structure": "a calculated one from the Alexandria database"}, "ground_state": {"method": "r²SCAN+U+rVV10", "program": "dft", "energy_above_hull_meV_per_atom": 0, "magnetic_order": "antiferromagnetic"}, "notes_on_the_results": {"notes": ["In 10²¹ V/m², Vzz comes out as −11.2 (asymmetry 0.03) at Pa. That isn't given as a value, since the f shell may be partly filled, and this calculation can't be relied on for which of its orbitals are filled.", "By Löwdin's projections, I's p orbital along the axis of Vzz holds 1.84 electrons, and the two across it 1.70 each on average. These counts move charge from anions to cations, so they compare only between sites with like neighbours, and to about 0.03 electron. In our tests an imbalance of under 0.2 electron followed the gradient poorly.", "The gradients are those of the magnetic state, whose order, uneven filling of the orbitals or slight distortion can give a site a gradient or an asymmetry that the structure's symmetry forbids. Where it makes a site's atoms differ, the largest is given. Vzz runs from −18.9 to −17.1 at I. An NQR line leaves out the hyperfine field of that order, which would split it.", "The remaining notes are on the crystal's structure and ground state.", "The crystal's relaxation began in space group C2/m with 8 atoms in the primitive cell, and ended within 0.03 Å of the higher symmetry of space group P-31m.", "The ground state's moments on protactinium are the spins alone, without the orbital moments that spin–orbit coupling brings. The real moments on protactinium, and their order, may be quite different, or they may vanish.", "The electrons with a U may settle in several states, and this is the lowest that a search found in this cell."]}, "run_times": {"this_property": ["r²SCAN+U+rVV10 single point with electric field gradients (16 atoms, 80 k-points, spin-polarised): 1.7 min on 16 vCPUs (Intel Xeon).", "r²SCAN+U+rVV10 single point (16 atoms, 80 k-points, spin-polarised): 2.0 min on 16 vCPUs (Intel Xeon).", "Together these used 60 vCPU-minutes."]}}